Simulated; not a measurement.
{"formula": "Ca3La3(BO3)5", "space_group": "P6_3mc", "property": "lattice thermal conductivity", "of": {"temperature_K": 600}, "method": {"name": "the phonons' Boltzmann equation with three-phonon, four-phonon and isotope scattering, and wave-like tunnelling between branches, on forces from r²SCAN", "program": "The DFT code, phono3py 4.13 and FourPhonon 1.3, with our own scripts for the force constants", "known_error": "In our test of r²SCAN near 300 K on 7 crystals with such strongly damped phonons, it was typically a factor of 1.4 from the measured value, and mostly too low."}, "notes": ["The conductivity is a mean over directions, for the perfect lattice as it is at 0 K, whether or not that survives to this temperature.", "The force constants were fitted to the forces in 28 randomly displaced supercells, with Born charges found by perturbation theory with r²SCAN.", "The strongest bonds set the cubic forces' share, which says little of a loosely held atom.", "The carriers' medians are weighted by the heat that each mode carries, and that of the free path needn't be the product of the other two. These medians follow whichever modes still carry the heat, so more scattering can raise them.", "Branches are counted from the lowest at each wavevector.", "The phonons' mesh has 63 wavevectors, and a listed mode's share of the heat is that of all its equivalent wavevectors together. The modes nearest Γ also stand for the longer waves that the mesh misses, so their shares, and those of the lowest frequencies, depend on the mesh.", "Tunnelling between branches is in the conductivity, and is left out of the shares of the heat and of the medians.", "The grains' walls are taken to scatter every phonon. The values by axis within one grain have the bulk crystal's tunnelling.", "Wavevectors q are in the reciprocal axes of the conventional cell.", "The remaining notes are on the crystal's structure and ground state.", "The gap in r²SCAN is typically 20 to 30% too narrow, by our tests."], "caution": "Some of these results are doubtful; see the notes after them.", "values": {"conductivity_W_per_m_K": 1.3, "conductivity_by_axis_W_per_m_K": {"a": 1.2, "b": 1.2, "c": 1.4}, "isotopically_pure_conductivity_W_per_m_K": 1.3, "conductivity_in_100_nm_grains_W_per_m_K": 1.2, "conductivity_by_axis_within_one_100_nm_grain_W_per_m_K": {"a": 1.2, "b": 1.2, "c": 1.3}, "frequency_below_which_heat_is_carried_in_100_nm_grains_cm-1": {"50%": 50, "90%": 254}, "percent_of_heat_by_the_lowest_three_branches_in_100_nm_grains": 69, "lattice_thermal_diffusivity_mm2_per_s": 0.41, "isochoric_heat_capacity_MJ_per_m3_K": 3.03, "heat_carriers": {"median_free_path_nm": 7.5, "median_speed_km_per_s": 2.9, "median_lifetime_ps": 2.5, "percent_of_heat_capacity_that_carries_half_the_heat": 0.35}, "frequency_below_which_heat_is_carried_cm-1": {"50%": 50, "90%": 240}, "percent_of_heat_by_frequency_cm-1": {"0 to 50": 45, "50 to 100": 34, "100 to 150": 5, "150 to 200": 4, "200 to 250": 4, "250 to 300": 2, "300 to 350": 2, "350 to 400": 2, "over 400": 3}, "percent_of_heat_by_branch": {"1": 26, "2": 30, "3": 17, "4": 1, "5": 3, "6": 1, "7 to 156": 22}, "modes_that_carry_the_most_heat": [{"branch": 2, "at": "q = (1/3, 0, 1/7)", "equivalent_wavevectors": 12, "frequency_cm-1": 51, "speed_km_per_s": 3.3, "lifetime_ps": 3.2, "percent_of_heat": 14.3}, {"branch": 1, "at": "q = (1/3, 0, 0)", "equivalent_wavevectors": 6, "frequency_cm-1": 41, "speed_km_per_s": 3.2, "lifetime_ps": 3.9, "percent_of_heat": 10.6}, {"branch": 3, "at": "q = (0, 0, 1/7)", "equivalent_wavevectors": 2, "frequency_cm-1": 48, "speed_km_per_s": 6.3, "lifetime_ps": 5.7, "percent_of_heat": 10.4}, {"branch": 1, "at": "q = (1/3, 0, 1/7)", "equivalent_wavevectors": 12, "frequency_cm-1": 48, "speed_km_per_s": 2.6, "lifetime_ps": 2.4, "percent_of_heat": 6.8}, {"branch": 2, "at": "q = (1/3, 0, 0)", "equivalent_wavevectors": 6, "frequency_cm-1": 43, "speed_km_per_s": 2.9, "lifetime_ps": 2.7, "percent_of_heat": 5.8}, {"branch": 1, "at": "q = (0, 0, 1/7)", "equivalent_wavevectors": 2, "frequency_cm-1": 25, "speed_km_per_s": 3.2, "lifetime_ps": 10, "percent_of_heat": 4.8}, {"branch": 2, "at": "q = (0, 0, 1/7)", "equivalent_wavevectors": 2, "frequency_cm-1": 25, "speed_km_per_s": 3.2, "lifetime_ps": 10, "percent_of_heat": 4.8}, {"branch": 3, "at": "q = (1/3, 0, 0)", "equivalent_wavevectors": 6, "frequency_cm-1": 74, "speed_km_per_s": 3.2, "lifetime_ps": 1.6, "percent_of_heat": 4.4}], "heat_capacity_weighted_anharmonic_linewidth_percent_of_frequency": 5.7, "that_linewidth_without_four_phonon_scattering_percent": 3.7, "cubic_forces_at_classical_thermal_displacements_percent_of_harmonic": 19, "four_phonon_percent_of_heat_carrying_phonons_scattering": 14, "tunnelling_percent_of_conductivity": 58}, "structure": {"cell": {"a": 10.52, "c": 6.393}, "sites": [["Ca", "6c", 0.473, 0.527, 0], ["La", "6c", 0.1563, 0.8437, 0.3202], ["B", "2a", 0, 0, 0.4852], ["B", "2b", "1/3", "2/3", 0.3355], ["B", "6c", 0.1989, 0.8011, 0.7863], ["O", "6c", 0.0754, 0.9246, 0.9786], ["O", "6c", 0.2265, 0.7735, 0.9839], ["O", "6c", 0.4096, 0.5904, 0.3351], ["O", "12d", 0.0724, 0.3738, 0.685]], "relaxed_in": "r²SCAN", "starting_structure": "a measured one from the Crystallography Open Database"}, "ground_state": {"method": "r²SCAN", "program": "dft", "energy_above_hull_meV_per_atom": 0, "magnetic_order": "none"}, "notes_on_the_results": {"notes": ["The conductivity would be 9% higher without four-phonon scattering, and unchanged in the relaxation-time approximation.", "Our own correction for the longest sound waves, which phono3py's mesh samples poorly, gives 8% of the conductivity.", "Tunnelling isn't calculated again for the mean values without four-phonon scattering, with one isotope of each element and in grains, but is held at 0.72 W/(m K).", "By the fitted force constants, the lowest optical mode at Γ is 91 cm⁻¹, moving the atoms mostly perpendicular to c, with 95% of its kinetic energy on La; and the lowest mode of the waves that double the cell, at M, is 54 cm⁻¹, moving the atoms mostly perpendicular to c, with 71% of its kinetic energy on La and 20% on O.", "At 600 K its phonons are strongly damped. Heat then also shifts their frequencies, which is left out, and can change the value by a third or more.", "A separate calculation of its harmonic spectrum, by frozen waves, found no imaginary mode at its own wavevectors."]}, "run_times": {"this_property": ["Drawing of randomly displaced supercells: 4 s on 4 vCPUs (AMD EPYC).", "r²SCAN single point, 32 runs: from 17 s (156 atoms, 2 k-points) to 64 s (260 atoms, 2 k-points) on 16 vCPUs (AMD EPYC), summing to 18 min.", "r²SCAN DFPT permittivity and Born charges with their ground state (52 atoms, 36 k-points, further k-points of its own for the field's response): 40 s on 16 vCPUs (AMD EPYC).", "phono3py and FourPhonon, phonon Boltzmann transport with three-phonon scattering and randomly sampled four-phonon processes, after a fit of force constants to given forces (52 atoms, 63 three-phonon q-points): 11 min on 16 vCPUs (AMD EPYC).", "Together these used 7.8 vCPU-hours."]}}